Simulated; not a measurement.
{"formula": "Sn2SeS3", "space_group": "Cm", "property": "Pockels effect", "method": {"name": "r²SCAN perturbation theory for χ⁽²⁾, the Raman tensors and the Born charges, and r²SCAN+rVV10 finite displacements for the vibrations at Γ, in a clamped cell at 0 K and at low optical frequency", "program": "The DFT code, with our own scripts for combining those by Veithen, Gonze and Ghosez's formula", "known_error": "In our tests on three crystals whose gaps in r²SCAN are under 1.5 eV, CdSe's r was 0.9 times the measured one, GaAs's 1.4 times, and CuCl's had the wrong sign."}, "notes": ["r is in Voigt's notation, with x along a, y along b and z normal to both. Symmetry gives the entries that aren't listed, and all change sign in the inverted crystal.", "Each largest value is over all polarisations of the light and directions of the field. The field's sense, which isn't given, is the one that makes r positive, and its parts' signs follow that.", "A field E changes the refractive index n by −n³rE/2.", "The electrons' and the ions' parts are given for the six largest entries only.", "Where a cation has a lone pair, as Pb, Bi and Sn can, r²SCAN can greatly overstate the polar distortion, as it did in PbTiO₃ and Sn₂P₂S₆.", "The values leave out spin–orbit coupling.", "The remaining notes are on the crystal's structure and ground state.", "The gap in r²SCAN+rVV10 is typically 20 to 30% too narrow, by our tests."], "caution": "The crystal's structure or ground state is in some doubt; see the notes after the results.", "structure": {"cell": {"a": 13.688, "b": 3.704, "c": 6.407, "beta": 117.83}, "sites": [["Sn", "2a", 0, 0, 0], ["Sn", "2a", 0.5004, 0, 0.4974], ["Se", "2a", 0.1332, 0, 0.7982], ["S", "2a", 0.3799, 0, 0.711], ["S", "2a", 0.6196, 0, 0.2848], ["S", "2a", 0.8798, 0, 0.2128]], "relaxed_in": "r²SCAN+rVV10", "starting_structure": "a calculated one from the Open Quantum Materials Database"}, "values": {"largest_r_pm_per_V": 0.84, "largest_n3r_pm_per_V": 17.8, "largest_n3r_over_the_permittivity_along_the_field_pm_per_V": 1.47, "of_the_largest_r": {"light_polarised": "at θ = 55° from z and φ = 75° from x", "field": "at θ = 52° from z and φ = 88° from x", "electrons_part_pm_per_V": 0.55, "ions_part_pm_per_V": 0.29, "clamped_permittivity_along_the_field": 16.8, "vibrations_that_give_most": [{"frequency_cm-1": 148, "part_pm_per_V": 0.38, "kinetic_energy": "65% on Se and 27% on Sn"}, {"frequency_cm-1": 213, "part_pm_per_V": 0.34, "kinetic_energy": "43% on Se, 30% on S and 27% on Sn"}, {"frequency_cm-1": 259, "part_pm_per_V": -0.28, "kinetic_energy": "70% on S, 20% on Sn and 10% on Se"}]}, "of_the_largest_n3r": {"light_polarised": "at θ = 60° from z and φ = 86° from x", "field": "at θ = 49° from z and φ = 91° from x", "refractive_index": 2.793, "r_pm_per_V": 0.82, "electrons_part_pm_per_V": 0.52, "ions_part_pm_per_V": 0.3, "vibrations_that_give_most": [{"frequency_cm-1": 213, "part_pm_per_V": 0.3, "kinetic_energy": "43% on Se, 30% on S and 27% on Sn"}, {"frequency_cm-1": 148, "part_pm_per_V": 0.29, "kinetic_energy": "65% on Se and 27% on Sn"}]}, "of_the_largest_n3r_over_the_permittivity": {"light_polarised": "at θ = 68° from z and φ = 85° from x", "field": "at θ = 46° from z and φ = 23° from x", "refractive_index": 2.806, "r_pm_per_V": 0.54, "electrons_part_pm_per_V": 0.38, "ions_part_pm_per_V": 0.16, "clamped_permittivity_along_the_field": 8.16, "vibrations_that_give_most": [{"frequency_cm-1": 213, "part_pm_per_V": 0.28, "kinetic_energy": "43% on Se, 30% on S and 27% on Sn"}, {"frequency_cm-1": 331, "part_pm_per_V": -0.22, "kinetic_energy": "67% on S and 32% on Sn"}]}, "r_pm_per_V": {"r23": 0.7, "r42": 0.7, "r11": 0.38, "r53": 0.37, "r31": 0.24, "r13": -0.11, "r62": 0.1, "r21": -0.09, "r51": -0.07, "r33": -0.05}, "electrons_parts_pm_per_V": {"r23": 0.41, "r42": 0.45, "r11": 0.52, "r53": 0.28, "r31": 0.25, "r13": 0.1}, "ions_parts_pm_per_V": {"r23": 0.29, "r42": 0.25, "r11": -0.15, "r53": 0.09, "r31": -0.01, "r13": -0.22}, "refractive_indices_for_light_polarised": {"at θ = 62° from z and φ = 0° from x": 2.38, "along c": 2.837, "along b": 2.846}}, "ground_state": {"method": "r²SCAN+rVV10", "program": "dft", "energy_above_hull_meV_per_atom": 7, "magnetic_order": "none"}, "notes_on_the_results": {"notes": ["The electrons' response keeps r²SCAN's own gap, which is about 1.4 eV on its k-mesh, though a mesh can miss the band edges. The cell is clamped, as above its acoustic resonances, so the part that a piezoelectric strain adds is left out.", "The remaining notes are on the crystal's structure and ground state.", "The crystal's relaxation moved far from the starting structure."]}, "run_times": {"this_property": ["r²SCAN DFPT Raman tensors and χ⁽²⁾ with their ground state (6 atoms, 144 k-points, 847-point k-mesh for the density and further k-points of its own for the field's response): 2.8 min on 16 vCPUs (AMD EPYC).", "r²SCAN+rVV10 finite-difference Γ-point phonons with their ground state (6 atoms, 120 k-points): 46 s on 16 vCPUs (AMD EPYC).", "r²SCAN DFPT permittivity and Born charges with their ground state (6 atoms, 120 k-points, 847-point k-mesh for the density and further k-points of its own for the field's response): 47 s on 16 vCPUs (AMD EPYC).", "Together these used 69 vCPU-minutes."]}}